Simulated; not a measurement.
{"formula": "Sr2InSbO6", "space_group": "P2_1/c", "property": "lattice thermal conductivity", "of": {"temperature_K": 600}, "method": {"name": "the phonons' Boltzmann equation with three-phonon, four-phonon and isotope scattering, and wave-like tunnelling between branches, on forces from r²SCAN", "program": "The DFT code, phono3py 4.13 and FourPhonon 1.3, with our own scripts for the force constants", "known_error": "In our test of r²SCAN near 300 K on 7 crystals with such strongly damped phonons, it was typically a factor of 1.4 from the measured value, and mostly too low."}, "notes": ["The crystal is taken as perfectly ordered, and any mixing of its elements on one kind of site, as in a solid solution, would usually lower the conductivity, and greatly if their masses differ widely.", "The conductivity is a mean over directions, for the perfect lattice as it is at 0 K, whether or not that survives to this temperature.", "The force constants were fitted to the forces in 70 randomly displaced supercells, with Born charges found by perturbation theory with r²SCAN.", "The strongest bonds set the cubic forces' share, which says little of a loosely held atom.", "The carriers' medians are weighted by the heat that each mode carries, and that of the free path needn't be the product of the other two. These medians follow whichever modes still carry the heat, so more scattering can raise them.", "Branches are counted from the lowest at each wavevector.", "The phonons' mesh has 315 wavevectors, and a listed mode's share of the heat is that of all its equivalent wavevectors together. The modes nearest Γ also stand for the longer waves that the mesh misses, so their shares, and those of the lowest frequencies, depend on the mesh. The four-phonon rates are sampled at random, so the lifetime and share of a mode that is scattered mostly that way can be far off.", "Tunnelling between branches is in the conductivity, and is left out of the shares of the heat and of the medians.", "The grains' walls are taken to scatter every phonon.", "Wavevectors q are in the reciprocal axes of the conventional cell.", "The values leave out spin–orbit coupling.", "The remaining notes are on the crystal's structure and ground state.", "The gap in r²SCAN is typically 20 to 30% too narrow, by our tests."], "caution": "Some of these results are doubtful; see the notes after them.", "values": {"conductivity_W_per_m_K": 2.2, "conductivity_by_axis_W_per_m_K": {"a": 2.1, "b": 2.1, "c": 2.2}, "principal_conductivities_W_per_m_K": [2.1, 2.1, 2.2], "isotopically_pure_conductivity_W_per_m_K": 2.2, "conductivity_in_100_nm_grains_W_per_m_K": 1.9, "frequency_below_which_heat_is_carried_in_100_nm_grains_cm-1": {"50%": 72, "90%": 549}, "percent_of_heat_by_the_lowest_three_branches_in_100_nm_grains": 59, "lattice_thermal_diffusivity_mm2_per_s": 0.74, "isochoric_heat_capacity_MJ_per_m3_K": 2.91, "heat_carriers": {"median_free_path_nm": 11, "median_speed_km_per_s": 3.1, "median_lifetime_ps": 3.3, "percent_of_heat_capacity_that_carries_half_the_heat": 0.55}, "frequency_below_which_heat_is_carried_cm-1": {"50%": 67, "90%": 430}, "percent_of_heat_by_frequency_cm-1": {"0 to 100": 69, "100 to 200": 15, "200 to 300": 3, "300 to 400": 2, "400 to 500": 1, "500 to 600": 7, "over 600": 3}, "percent_of_heat_by_branch": {"1": 20, "2": 21, "3": 25, "4": 1, "5": 2, "6": 0, "7 to 60": 31}, "modes_that_carry_the_most_heat": [{"branch": 3, "at": "q = (1/9, 0, −1/5)", "equivalent_wavevectors": 2, "frequency_cm-1": 47, "speed_km_per_s": 6.2, "lifetime_ps": 10, "percent_of_heat": 4.2}, {"branch": 3, "at": "q = (1/9, 0, 0)", "equivalent_wavevectors": 2, "frequency_cm-1": 50, "speed_km_per_s": 6.1, "lifetime_ps": 9.8, "percent_of_heat": 4.0}, {"branch": 3, "at": "q = (0, 1/7, 1/5)", "equivalent_wavevectors": 4, "frequency_cm-1": 72, "speed_km_per_s": 5.6, "lifetime_ps": 5.0, "percent_of_heat": 3.2}, {"branch": 3, "at": "q = (0, 1/7, 0)", "equivalent_wavevectors": 2, "frequency_cm-1": 50, "speed_km_per_s": 5.6, "lifetime_ps": 6.9, "percent_of_heat": 2.8}, {"branch": 3, "at": "q = (1/9, 1/7, −1/5)", "equivalent_wavevectors": 4, "frequency_cm-1": 67, "speed_km_per_s": 5.6, "lifetime_ps": 4.3, "percent_of_heat": 2.8}, {"branch": 3, "at": "q = (0, 0, 1/5)", "equivalent_wavevectors": 2, "frequency_cm-1": 52, "speed_km_per_s": 6.1, "lifetime_ps": 6.1, "percent_of_heat": 2.5}, {"branch": 3, "at": "q = (1/9, 1/7, 0)", "equivalent_wavevectors": 4, "frequency_cm-1": 70, "speed_km_per_s": 5.6, "lifetime_ps": 3.8, "percent_of_heat": 2.4}, {"branch": 2, "at": "q = (0, 1/7, 0)", "equivalent_wavevectors": 2, "frequency_cm-1": 30, "speed_km_per_s": 3.6, "lifetime_ps": 14, "percent_of_heat": 2.4}], "heat_capacity_weighted_anharmonic_linewidth_percent_of_frequency": 6.5, "cubic_forces_at_classical_thermal_displacements_percent_of_harmonic": 21, "four_phonon_percent_of_heat_carrying_phonons_scattering": 17, "tunnelling_percent_of_conductivity": 28}, "structure": {"cell": {"a": 5.736, "b": 5.754, "c": 9.925, "beta": 125.2}, "sites": [["Sr", "4e", 0.2563, 0.0298, 0.75], ["In", "2a", 0, 0, 0], ["Sb", "2d", 0.5, 0, 0.5], ["O", "4e", 0.1901, 0.016, 0.2604], ["O", "4e", 0.2628, 0.7064, 0.0362], ["O", "4e", 0.3338, 0.2258, 0.038]], "relaxed_in": "r²SCAN", "starting_structure": "a calculated one from the Materials Project"}, "ground_state": {"method": "r²SCAN", "program": "dft", "energy_above_hull_meV_per_atom": 0, "magnetic_order": "none"}, "notes_on_the_results": {"notes": ["The direction of the lowest principal value lies along b.", "The conductivity would be 17% higher without four-phonon scattering, and 1% lower in the relaxation-time approximation.", "Our own correction for the longest sound waves, which phono3py's mesh samples poorly, gives 12% of the conductivity.", "Tunnelling isn't calculated again for the mean values without four-phonon scattering, with one isotope of each element and in grains, but is held at 0.61 W/(m K).", "By the fitted force constants, the lowest optical mode at Γ is 95 cm⁻¹, with 65% of its kinetic energy on Sr, 13% on Sb and 12% on O; and the lowest mode of the waves that double the cell, at q = (0, 0, 1/2), is 67 cm⁻¹, with 43% of its kinetic energy on Sr, 21% on In, 20% on Sb and 17% on O.", "At 600 K its phonons are strongly damped. Heat then also shifts their frequencies, which is left out, and can change the value by a third or more.", "A separate calculation of its harmonic spectrum, by frozen waves, found no imaginary mode at its own wavevectors.", "The remaining notes are on the crystal's structure and ground state.", "Learned potentials relaxed some other structures of this formula and put them higher, and DFT didn't calculate them, so one may still be lower."]}, "run_times": {"this_property": ["Drawing of randomly displaced supercells: 2 s on 4 vCPUs (AMD EPYC).", "r²SCAN single point, 74 runs: from 9 s (60 atoms, 6 k-points) to 32 s (100 atoms, 9 k-points) on 16 vCPUs (AMD EPYC), summing to 20 min.", "r²SCAN DFPT permittivity and Born charges with their ground state (20 atoms, 60 k-points, further k-points of its own for the field's response): 39 s on 16 vCPUs (AMD EPYC).", "phono3py and FourPhonon, phonon Boltzmann transport with three-phonon scattering and randomly sampled four-phonon processes, after a fit of force constants to given forces (20 atoms, 315 three-phonon q-points): 11 min on 16 vCPUs (AMD EPYC).", "Together these used 8.5 vCPU-hours."]}}